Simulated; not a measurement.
{"formula": "La2Cu4ZnGe3", "space_group": "P-4m2", "property": "band gap", "method": {"name": "HSE06, without phonons or spin–orbit coupling", "program": "dft", "known_error": "In our tests HSE06 closed several narrow gaps, of up to 0.3 eV, and an optical one of 0.75 eV. A zero can also be false where the real crystal has a lower symmetry."}, "values": {"band_gap_eV": 0.0}, "structure": {"cell": {"a": 4.229, "c": 10.054}, "sites": [["La", "2g", 0, 0.5, 0.2435], ["Cu", "1a", 0, 0, 0], ["Cu", "1b", 0.5, 0.5, 0], ["Cu", "2g", 0, 0.5, 0.6279], ["Zn", "1c", 0.5, 0.5, 0.5], ["Ge", "1d", 0, 0, 0.5], ["Ge", "2g", 0, 0.5, 0.8697]], "relaxed_in": "r²SCAN", "starting_structure": "a calculated one from the Alexandria database"}, "ground_state": {"method": "r²SCAN", "program": "dft", "energy_above_hull_meV_per_atom": 16, "band_gap_eV": 0.0, "magnetic_order": "none"}, "run_times": {"this_property": ["HSE06 single point with band energies (10 atoms, 147 k-points, bands at 9 k-points): 5.2 min on 16 vCPUs (AMD EPYC)."]}}